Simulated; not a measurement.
{"formula": "Ba2P2S6", "space_group": "P2_1/c", "property": "point defect", "of": {"defect": "interstitial H"}, "method": {"name": "r²SCAN+rVV10 supercell at one k-point, searched from several starting structures in PBEsol, corrected for its size, and set against HSE06's band edges", "program": "VASP 6.6.1, with our DFT code for the band edges and the permittivity, and pydefect 0.10.1 for the correction", "known_error": "Hydrogen's levels were 0.07 eV from measured ones on average in eight semiconductors, though in wide gaps it came out deep where a shallow state is also seen; formation energies were 0.5 eV off for Schottky and Frenkel pairs, nearly all in halides, and a like calculation of neutral oxygen vacancies was 0.8 eV off."}, "notes": ["Charges from +1 to −1 were calculated, in a supercell of 60 atoms whose images lie 10.1 Å apart. There, at one mean-value k-point, away from Γ, VASP relaxed 13 defect structures with PBEsol, and then, with r²SCAN+rVV10, the best at each charge that the defect held. A relaxation stops, often at its first step in the second functional, once it is predicted to gain under 4 meV more in the first or 8 meV in the second, and that gain is counted. One that runs out of steps may have up to 50 meV left. The size correction (after Kumagai and Oba) uses a static permittivity of 8.2 to 9.1 by axis.", "Only its likeliest places were calculated, so a lower one may have been missed. Only the nearest neighbours are listed, so longer bonds may be left out. HSE06 often makes so wide a gap too narrow, by a few tenths of an eV or, in the widest, by over 2 eV, so levels may lie further from one edge or both than is given, and one just inside the true gap may be missed. The edges' error also passes into the formation energies of charged states, and of those with a shallow or localised carrier.", "The remaining notes are on the crystal's structure and ground state.", "The gap in r²SCAN+rVV10 is typically 20 to 30% too narrow, by our tests."], "values": {"host_band_gap_eV": 4.3, "stable_charges": [1, -1], "transition_levels": [{"charges": "+1/-1", "above_valence_band_eV": 2.26, "below_conduction_band_eV": 2.04}], "formation_energy_with_fermi_level_at_valence_band_top_eV": {"+1": -0.28, "0": 2.41, "-1": 4.25}, "formation_energy_with_fermi_level_in_mid_gap_eV": 1.87, "growth_for_these_energies": {"favours_the_defect": "most", "chemical_potentials_from_elements_at_0_K_eV": {"H": -0.71}, "in_equilibrium_with": ["H₂ gas at 1000 K and 1 bar"]}, "capture_of_a_carrier": {"charge_before": 0, "captures": "electron", "zero_phonon_line_eV": 2.47, "relaxation_energy_eV": 1.74, "mean_phonon_energy_meV": null, "huang_rhys_factor": null, "classical_barrier_to_nonradiative_capture_eV": null, "emission_peak_if_radiative_eV": 0.73, "emission_width_at_300_K_eV": 0.73}}, "structure": {"cell": {"a": 6.738, "b": 7.568, "c": 11.951, "beta": 123.17}, "sites": [["Ba", "4e", 0.2103, 0.0932, 0.2497], ["P", "4e", 0.1067, 0.6154, 0.061], ["S", "4e", 0.1369, 0.2054, 0.9622], ["S", "4e", 0.283, 0.7023, 0.9784], ["S", "4e", 0.3136, 0.5265, 0.2508]], "relaxed_in": "r²SCAN+rVV10", "starting_structure": "a measured one from the Crystallography Open Database"}, "ground_state": {"method": "r²SCAN+rVV10", "program": "our DFT code", "energy_above_hull_meV_per_atom": 0, "magnetic_order": "none"}, "notes_on_the_results": {"notes": ["Aligned by the mean electrostatic potential, HSE06's valence-band top lies 0.43 eV below r²SCAN+rVV10's, and its conduction-band bottom 0.29 eV above r²SCAN+rVV10's, whose gap is 3.57 eV with the supercell's settings. Unless it is said below, a deep level stays put while those edges move, so its depth changes by that edge's shift.", "The level (+1/−1) takes more than one electron at once (negative U), and there the charge 0 lies 0.43 eV higher.", "At a charge of +1, it has 1 S at 1.36 Å. At a charge of −1, it has 1 P at 1.44 Å.", "At a charge of 0 the defect can capture an electron from the conduction-band bottom, which frees 2.47 eV. The atoms then rearrange, by 8.2 amu^½ Å in mass-weighted distance, and give 1.74 eV to phonons, so the emission peaks at 0.73 eV. Of that relaxation, 0.15 eV is the correction for the cell's size, mostly for the ions' polarisation beyond it. The motion and its forces are only those within the cell. An atom moves by 1.5 Å or more, so that distance is too long if a like site lies nearer. By the forces that set off that motion, the phonons' mean energy is 21 meV, and so the Huang–Rhys factor is 81. That makes the band 0.45 eV wide at half its height in the cold, and 0.73 eV at 300 K. The two states' parabolas cross 0.08 eV up, which is the classical barrier to capture without light. Any error in HSE06's gap passes into these energies. This capture is at the level (0/−1), 1.83 eV above the valence-band top and 2.47 eV below the conduction-band bottom. That isn't among the levels above, since the state at a charge of 0 misses being stable by 0.43 eV where it comes nearest. In that state, with one unpaired electron and 84% of the atoms' spin on two S and one P, it has 1 S at 1.34 Å, and one S atom has moved 0.8 Å off its site. One pair of parabolas doesn't describe so long a move, so the phonons' energy, the Huang–Rhys factor and the barrier can't be trusted. The electron is taken from its band's edge, though by this method it first traps itself in this crystal, by 0.58 eV, which would lower the zero-phonon line by as much. In our tests in GaN, this method's emission peaks were 0.15 to 0.9 eV too low.", "H₂ is taken as no richer than at 1000 K and 1 bar, and all else is at 0 K. Steam and hydrogen's other gaseous compounds are counted only as solids at 0 K, so in a crystal that hydrogen reduces easily the true formation energy is higher. With the Fermi level less than 0.28 eV above the valence-band top, or less than 0.05 eV below the conduction-band bottom, its energy is below zero, so it would form until it had pushed the Fermi level back."]}, "run_times": {"this_property": ["Our DFT code, r²SCAN single point (20 atoms, 24 k-points): 14 s on 4 vCPUs (AMD EPYC).", "Our DFT code, r²SCAN single point (20 atoms, 72 k-points): 11 s on 16 vCPUs (AMD EPYC).", "Our DFT code, r²SCAN single point with band energies, 2 runs (20 atoms, 24 k-points): 9 s (bands at 31 k-points) and 14 s (bands at 52 k-points) on 16 vCPUs (AMD EPYC).", "Our DFT code, r²SCAN single point with band energies (20 atoms, 36 k-points, bands at 4 k-points): 16 s on 4 vCPUs (AMD EPYC).", "Our DFT code, HSE06 single point with band energies (20 atoms, 12 k-points, bands at 5 k-points): 3.0 min on 16 vCPUs (AMD EPYC).", "Our DFT code, r²SCAN DFPT Γ-point phonons, permittivity and Born charges with their ground state (20 atoms, 24 k-points, further k-points of its own for the field's response): 62 s on 16 vCPUs (AMD EPYC).", "pydefect, finite-size charge corrections, 15 runs: 2 to 3 s each on 4 vCPUs, summing to 36 s.", "Its runs, timed or not, include those on the perfect crystal, and any on an element, but not those behind its hull of competing phases."]}}